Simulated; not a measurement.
{"material": "amorphous SiO₂/largely crystalline HfO₂ with an oxide layer of 75% Ti and 25% Y", "family": "dipole layers between amorphous silica and largely crystalline hafnia", "design": {"dopant": "Ti", "codopant": "Y", "share": 25}, "added_cations_1e14_per_cm2": {"Ti": 5.44, "Y": 1.81}, "method": "Learned potentials made this structure. NEP89 quenched the two films, and PET-MAD relaxed them, and then, with every mass set to 25 u, melted the middle of the stack at 5000 K, held it at 3200 K for 4.5 ps, cooled it to 1400 K in 9 ps and then to 100 K, and relaxed it. r²SCAN at 500 eV (PAW, Γ point, dipole correction) then relaxed it for up to 12 steps, towards 0.12 eV/Å. Atoms tagged 0 stayed where the potentials put them, and those tagged 2 moved as one body. The undoped stacks' and crystalline oxides' values were calculated beforehand in the DFT code, with the same PAW files. A threshold shift is the vacuum step of a blank, which is the same stack with a layer of HfO₂, less this stack's.", "check_against_measurements": "This method missed its check: for six elements, differences between mean shifts were 0.32 V off, where 0.25 was allowed and predicting no change gives 0.44. That supports a large change's direction, and not its size. The other quantities are unchecked. Measured with Ti alone, in other stacks: about +0.25 V for 1 nm of its oxide (Maeng et al., Applied Physics Letters 96, 082905, 2010). Measured with Y alone, in other stacks: −0.14 V for 0.1 nm of its oxide, and −0.22 V for 0.7 nm (Zheng et al., IEEE Transactions on Electron Devices, 2022).", "limits": "There is no silicon channel, gate metal or fixed charge, and the layer was put at the interface by hand. The potentials have no explicit long-range electrostatics. PET-MAD's energies favour large dipoles more than r²SCAN's do, so it probably exaggerates differences between layers. The slab's free faces can set its gap. The melt's height is fixed by an assumed volume for each oxide, which the added thickness mostly repeats.", "note": "This is one small glass. Its step scatters from glass to glass by 0.6 to 1.2 V, depending on the layer, so only the mean of many is a prediction. A state's shares are as the DFT code divides it among the atoms, and another division would give other shares.", "zero_of_the_shifts": "The blank only adds HfO₂ to HfO₂, which should shift nothing, yet its vacuum step lies 0.26 ± 0.05 V from that of the stack with no layer, for an unknown cause. So the zero of these shifts is unsure by about that much, and those from the blank were mostly more negative than the measured ones. This layer's mean shift is negative from the blank and positive from the stack with no layer, so the calculation doesn't show which way it moves a threshold.", "threshold_shift_of_all_cells_V": {"mean": -0.105, "standard_error": 0.063, "cells": 127, "mean_from_the_stack_with_no_layer": 0.158}, "r2SCAN": {"vacuum_step_hafnia_less_silica_eV": -1.671, "slab_gap_eV": 3.098, "highest_filled_state_shares": {"Si": 0.01, "O": 0.94, "Hf": 0.04, "Ti": 0.0, "Y": 0.0}, "lowest_empty_state_shares": {"Si": 0.0, "O": 0.2, "Hf": 0.04, "Ti": 0.76, "Y": 0.0}, "threshold_shift_V": -0.108, "largest_force_left_eV_per_angstrom": 0.061, "dopants": {"Ti": {"effective_coordination_number": 4.46, "oxygen_bond_angstrom": 1.895, "share_of_its_oxygens_on_Si": 0.16, "share_of_its_oxygens_on_Hf": 0.76}, "Y": {"effective_coordination_number": 5.82, "oxygen_bond_angstrom": 2.272, "share_of_its_oxygens_on_Si": 0.22, "share_of_its_oxygens_on_Hf": 0.56}}, "Si_O_Si_bridges": 44, "oxygens_on_one_Si": 8, "O_O_bonds": 0}, "structure_from_the_learned_potentials": {"cell_angstrom": [10.5, 10.5, 29.0], "elements": "Si O O Si O O O O O O O O O O Si O O O O Si O Si O Si O O O Si O O Si O Si Si O O O O O Si O O Si Si Si Si Si O O O O O O Si Si O O O Si Si Si Si O O O O O O Si Si O O O O O Hf O O Hf Hf O O O Hf Hf O Hf O Hf O O Hf O O O O O O O O O O Hf Hf O Hf O Hf Hf Hf O O Hf O O O O O O O O Hf O O O O O O Hf O O Hf O Hf Hf O Hf O Hf Hf Hf O O O O Ti O O O O O O Ti Ti O O Y O Ti O Ti O O O Y Ti O", "tags": "01100000110010110111111101010010011001101110101111100110110000110000011012222112121222122211122222122121112111112111221112112121122211112221212211111111111111111111111", "positions_angstrom": [[5.218, 5.362, 7.976], [0.794, 5.796, 12.895], [8.713, 3.424, 9.376], [4.324, 3.213, 6.087], [1.137, 1.319, 5.902], [6.629, 0.207, 6.105], [0.399, 10.289, 8.057], [4.559, 6.758, 7.417], [0.607, 4.384, 9.561], [3.318, 10.245, 13.183], [2.836, 3.386, 5.445], [2.194, 7.564, 6.632], [9.786, 7.557, 11.748], [7.838, 1.337, 8.222], [1.691, 3.161, 9.353], [8.886, 5.947, 9.939], [4.456, 1.588, 6.215], [8.911, 8.594, 9.56], [4.966, 7.336, 12.74], [0.415, 0.562, 10.659], [5.002, 5.425, 9.577], [4.506, 9.689, 9.396], [3.912, 0.069, 10.604], [6.089, 2.66, 12.094], [0.028, 6.51, 5.484], [0.689, 9.484, 10.21], [10.154, 7.907, 7.638], [0.24, 7.312, 12.991], [5.563, 3.87, 5.211], [4.366, 4.037, 7.509], [2.149, 9.3, 13.778], [4.326, 9.26, 6.264], [7.028, 4.199, 5.912], [9.576, 4.757, 9.093], [8.834, 2.231, 18.59], [3.38, 8.829, 8.629], [7.637, 2.713, 6.121], [5.389, 8.52, 10.117], [6.683, 2.92, 13.621], [1.472, 2.885, 6.181], [3.13, 5.388, 11.668], [7.272, 7.497, 11.434], [5.858, 8.212, 11.652], [0.607, 7.782, 6.314], [2.17, 4.962, 12.934], [0.201, 0.11, 6.435], [8.679, 7.397, 10.633], [5.335, 3.988, 11.599], [1.258, 1.743, 9.946], [0.819, 0.646, 12.196], [5.771, 9.697, 12.35], [1.792, 2.91, 7.773], [9.182, 0.542, 6.124], [4.134, 4.576, 10.688], [8.22, 1.922, 9.719], [9.522, 5.233, 7.534], [4.886, 1.64, 12.436], [3.155, 3.523, 9.943], [10.381, 8.952, 8.87], [7.81, 1.194, 6.62], [5.103, 0.162, 6.657], [3.623, 8.076, 7.203], [9.344, 0.95, 10.354], [7.048, 2.077, 10.889], [5.194, 0.178, 8.264], [0.514, 9.245, 5.6], [6.644, 5.122, 7.208], [0.252, 3.848, 5.708], [9.777, 5.136, 5.946], [4.45, 0.15, 12.132], [1.772, 3.412, 12.974], [8.309, 4.967, 5.225], [0.342, 9.661, 20.167], [5.624, 8.47, 21.965], [5.625, 5.751, 21.78], [2.127, 7.005, 23.362], [2.126, 5.752, 21.78], [0.704, 1.617, 19.832], [9.125, 5.386, 19.559], [5.622, 1.75, 23.354], [5.754, 2.204, 19.22], [3.872, 0.457, 23.718], [3.977, 9.942, 20.09], [7.373, 9.587, 22.251], [0.374, 4.342, 22.268], [2.121, 3.225, 21.972], [5.511, 6.536, 17.13], [7.37, 2.897, 23.788], [9.121, 1.75, 23.356], [9.124, 3.228, 21.975], [3.761, 3.618, 16.499], [5.727, 0.303, 19.57], [9.22, 4.792, 17.641], [7.373, 8.151, 23.784], [2.117, 0.501, 21.767], [9.128, 5.756, 21.786], [9.12, 0.503, 21.767], [2.126, 8.472, 21.964], [3.954, 9.998, 16.52], [0.372, 2.896, 23.789], [5.622, 0.499, 21.766], [6.098, 4.57, 17.498], [3.874, 4.34, 22.26], [0.796, 1.837, 13.766], [9.84, 1.658, 15.645], [5.551, 4.154, 19.399], [3.875, 8.153, 23.783], [2.07, 10.476, 19.497], [1.754, 3.234, 19.22], [2.805, 6.328, 19.596], [7.368, 4.57, 20.126], [3.597, 4.2, 20.145], [5.625, 7.003, 23.363], [7.525, 9.955, 20.089], [4.62, 6.107, 18.964], [5.564, 8.06, 15.568], [7.37, 0.455, 23.723], [3.877, 5.708, 23.735], [2.18, 1.898, 15.183], [6.436, 10.102, 17.784], [1.034, 10.178, 14.544], [3.875, 9.588, 22.247], [2.527, 8.149, 18.773], [9.36, 2.293, 13.245], [7.375, 5.708, 23.741], [0.9, 5.021, 15.723], [9.125, 8.474, 21.973], [0.819, 2.948, 17.516], [9.412, 0.618, 19.668], [5.624, 3.224, 21.969], [0.382, 5.709, 23.744], [2.12, 1.75, 23.355], [9.298, 7.223, 18.905], [5.929, 10.075, 15.933], [3.234, 1.442, 16.656], [3.508, 6.706, 16.596], [0.376, 9.59, 22.249], [0.369, 0.455, 23.724], [9.127, 7.007, 23.369], [5.802, 3.571, 15.677], [7.374, 4.342, 22.266], [1.769, 10.381, 17.49], [3.872, 2.897, 23.784], [0.379, 8.153, 23.782], [2.02, 5.216, 18.223], [2.456, 8.654, 16.916], [7.8, 3.17, 15.928], [6.611, 7.512, 18.414], [2.943, 8.303, 14.833], [9.96, 7.588, 14.37], [0.795, 8.124, 16.623], [5.24, 1.581, 15.857], [8.102, 8.533, 18.275], [9.522, 2.958, 17.134], [3.072, 1.736, 18.741], [3.074, 5.476, 14.262], [9.902, 6.515, 16.293], [5.528, 5.548, 15.18], [2.548, 5.044, 16.239], [9.265, 10.07, 17.996], [8.217, 1.944, 14.522], [7.674, 0.189, 14.936], [0.332, 4.497, 20.154], [1.521, 8.282, 12.718], [9.807, 9.797, 15.847], [4.375, 6.991, 14.432], [8.342, 8.174, 16.521]]}, "structure_after_r2SCAN": {"cell_angstrom": [10.5, 10.5, 29.0], "elements": "Si O O Si O O O O O O O O O O Si O O O O Si O Si O Si O O O Si O O Si O Si Si O O O O O Si O O Si Si Si Si Si O O O O O O Si Si O O O Si Si Si Si O O O O O O Si Si O O O O O Hf O O Hf Hf O O O Hf Hf O Hf O Hf O O Hf O O O O O O O O O O Hf Hf O Hf O Hf Hf Hf O O Hf O O O O O O O O Hf O O O O O O Hf O O Hf O Hf Hf O Hf O Hf Hf Hf O O O O Ti O O O O O O Ti Ti O O Y O Ti O Ti O O O Y Ti O", "tags": "01100000110010110111111101010010011001101110101111100110110000110000011012222112121222122211122222122121112111112111221112112121122211112221212211111111111111111111111", "positions_angstrom": [[5.218, 5.362, 7.976], [1.062, 5.798, 12.995], [8.87, 3.372, 9.324], [4.324, 3.213, 6.087], [1.137, 1.319, 5.902], [6.629, 0.207, 6.105], [0.399, 10.289, 8.057], [4.559, 6.758, 7.417], [0.715, 4.408, 9.555], [3.605, 10.188, 13.124], [2.836, 3.386, 5.445], [2.194, 7.564, 6.632], [9.982, 7.451, 11.73], [7.838, 1.337, 8.222], [1.773, 3.16, 9.355], [8.986, 5.896, 9.949], [4.456, 1.588, 6.215], [8.961, 8.57, 9.609], [5.136, 7.339, 12.64], [0.523, 0.53, 10.638], [5.103, 5.412, 9.576], [4.557, 9.656, 9.373], [4.08, 0.078, 10.601], [6.288, 2.675, 12.079], [0.028, 6.51, 5.484], [0.764, 9.45, 10.175], [10.154, 7.907, 7.638], [0.514, 7.313, 12.926], [5.563, 3.87, 5.211], [4.366, 4.037, 7.509], [2.475, 9.213, 13.705], [4.326, 9.26, 6.264], [7.028, 4.199, 5.912], [9.68, 4.735, 9.077], [9.522, 2.113, 18.4], [3.38, 8.829, 8.629], [7.637, 2.713, 6.121], [5.492, 8.485, 10.04], [7.009, 2.952, 13.543], [1.472, 2.885, 6.181], [3.287, 5.436, 11.612], [7.421, 7.443, 11.434], [6.023, 8.197, 11.556], [0.607, 7.782, 6.314], [2.442, 4.965, 12.929], [0.201, 0.11, 6.435], [8.824, 7.335, 10.652], [5.445, 3.952, 11.592], [1.366, 1.737, 9.964], [0.945, 0.57, 12.176], [6.036, 9.692, 12.228], [1.792, 2.91, 7.773], [9.182, 0.542, 6.124], [4.251, 4.55, 10.672], [8.338, 1.897, 9.682], [9.522, 5.233, 7.534], [5.148, 1.611, 12.484], [3.249, 3.513, 9.934], [10.381, 8.952, 8.87], [7.81, 1.194, 6.62], [5.103, 0.162, 6.657], [3.623, 8.076, 7.203], [9.45, 0.908, 10.318], [7.2, 2.086, 10.861], [5.194, 0.178, 8.264], [0.514, 9.245, 5.6], [6.644, 5.122, 7.208], [0.252, 3.848, 5.708], [9.777, 5.136, 5.946], [4.711, 0.146, 12.085], [2.064, 3.415, 12.905], [8.309, 4.967, 5.225], [1.0, 9.574, 20.018], [6.311, 8.396, 21.818], [6.312, 5.677, 21.633], [2.814, 6.932, 23.215], [2.813, 5.678, 21.633], [1.356, 1.544, 19.702], [9.793, 5.279, 19.437], [6.309, 1.676, 23.207], [6.415, 2.213, 19.09], [4.559, 0.383, 23.571], [4.653, 9.862, 19.955], [8.06, 9.514, 22.104], [1.061, 4.269, 22.121], [2.808, 3.152, 21.825], [6.026, 6.575, 17.007], [8.058, 2.824, 23.641], [9.808, 1.676, 23.209], [9.811, 3.155, 21.828], [4.268, 3.582, 16.427], [6.361, 0.301, 19.413], [9.863, 4.682, 17.533], [8.06, 8.078, 23.637], [2.804, 0.428, 21.62], [9.815, 5.683, 21.64], [9.808, 0.43, 21.62], [2.813, 8.398, 21.817], [4.406, 9.969, 16.282], [1.059, 2.823, 23.642], [6.309, 0.426, 21.619], [6.686, 4.622, 17.37], [4.561, 4.266, 22.114], [1.182, 1.796, 13.704], [10.329, 1.604, 15.475], [6.202, 4.153, 19.264], [4.562, 8.08, 23.636], [2.746, 10.399, 19.373], [2.426, 3.136, 19.084], [3.39, 6.275, 19.476], [8.05, 4.487, 19.984], [4.247, 4.132, 20.001], [6.312, 6.93, 23.216], [8.161, 9.92, 19.932], [5.193, 6.077, 18.842], [6.004, 8.048, 15.406], [8.058, 0.382, 23.576], [4.564, 5.635, 23.588], [2.713, 1.852, 14.966], [6.966, 10.154, 17.602], [1.432, 10.119, 14.52], [4.562, 9.515, 22.1], [3.107, 8.096, 18.635], [9.774, 2.467, 13.179], [8.062, 5.635, 23.594], [1.366, 4.932, 15.671], [9.812, 8.401, 21.826], [1.512, 2.798, 17.352], [10.075, 0.488, 19.496], [6.311, 3.151, 21.822], [1.069, 5.636, 23.597], [2.808, 1.676, 23.208], [9.768, 7.11, 18.771], [6.379, 10.084, 15.775], [3.698, 1.407, 16.492], [4.02, 6.667, 16.466], [1.063, 9.517, 22.102], [1.056, 0.382, 23.577], [9.814, 6.933, 23.222], [6.293, 3.574, 15.588], [8.061, 4.269, 22.119], [2.309, 10.341, 17.403], [4.559, 2.824, 23.637], [1.066, 8.079, 23.636], [2.605, 5.154, 18.114], [2.906, 8.617, 16.782], [8.308, 3.173, 15.802], [6.993, 7.656, 18.341], [3.278, 8.198, 14.728], [10.302, 7.681, 14.322], [1.242, 8.057, 16.567], [5.722, 1.577, 15.753], [8.594, 8.459, 18.176], [10.188, 2.88, 16.971], [3.744, 1.636, 18.628], [3.463, 5.409, 14.186], [10.368, 6.449, 16.186], [5.96, 5.522, 15.057], [3.036, 4.982, 16.148], [9.798, 9.945, 17.833], [8.636, 1.985, 14.391], [8.123, 0.181, 14.775], [1.026, 4.422, 20.024], [1.791, 8.268, 12.606], [10.126, 9.689, 15.639], [4.762, 6.944, 14.371], [8.743, 8.021, 16.429]]}, "run_times": ["melt and quench of 2 cells with the learned potential PET-MAD, 64 runs (167 atoms): 3,027 to 7,310 s each on 4 vCPUs (AMD EPYC, Intel Xeon).", "r²SCAN relaxation, 128 runs (167 atoms): 113 to 884 s each on 16 vCPUs (AMD EPYC, Intel Xeon).", "HSE06 single point, 4 runs (167 atoms): 478 to 940 s each on 16 vCPUs (AMD EPYC, Intel Xeon)."]}